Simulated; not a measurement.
{"formula": "V9S8", "space_group": "P1", "property": "lattice thermal conductivity", "of": {"temperature_K": 600}, "method": {"name": "the phonons' Boltzmann equation with three-phonon, four-phonon and isotope scattering but none by spins, and wave-like tunnelling between branches, on forces from r²SCAN", "program": "The DFT code, phono3py 4.13 and FourPhonon 1.3, with our own scripts for the force constants", "known_error": "In our test of r²SCAN near 300 K on 44 crystals that are bonded in three dimensions, it lay typically 13% above single crystals' measured values and 50% above polycrystals', and one in ten was off by a factor of 2. None of those was a metal or a magnet, or held hydrogen."}, "notes": ["The conductivity is a mean over directions, for the perfect lattice as it is at 0 K, whether or not that survives to this temperature.", "The force constants were fitted to the forces in 142 randomly displaced supercells, without the long-range forces of Born charges, for which the crystal's gap in r²SCAN is too narrow.", "The forces are those of the antiferromagnetic state that was calculated, at 0 K. Heat that the spins carry is left out, and so is their scattering of phonons. That scattering would lower the lattice's part, above all where the spins are disordered. In our test at 300 K, MnF₂, MnO and MnTe, and NiO and Fe₂O₃ with a U, came out at 0.7 to 1.4 times their measured conductivities, but Cr₂O₃ at 3.4 times.", "The strongest bonds set the cubic forces' share, which says little of a loosely held atom.", "The carriers' medians are weighted by the heat that each mode carries, and that of the free path needn't be the product of the other two. These medians follow whichever modes still carry the heat, so more scattering can raise them.", "Branches are counted from the lowest at each wavevector.", "The phonons' mesh has 441 wavevectors, and a listed mode's share of the heat is that of all its equivalent wavevectors together. The modes nearest Γ also stand for the longer waves that the mesh misses, so their shares, and those of the lowest frequencies, depend on the mesh.", "Tunnelling between branches is in the conductivity, and is left out of the shares of the heat and of the medians.", "An element's sites are numbered in the order in which the structure lists them.", "The heat capacity and the diffusivity too are the vibrations' alone.", "Wavevectors q are in the reciprocal axes of the conventional cell.", "The remaining notes are on the crystal's structure and ground state.", "r²SCAN can choose the wrong magnetic order, or give one to a crystal that really has none."], "caution": "The crystal's structure or ground state is in some doubt; see the notes after the results.", "values": {"conductivity_W_per_m_K": 4.0, "conductivity_by_axis_W_per_m_K": {"a": 4.4, "b": 3.2, "c": 4.4}, "principal_conductivities_W_per_m_K": [3.1, 4.3, 4.5], "isotopically_pure_conductivity_W_per_m_K": 4.0, "conductivity_in_100_nm_grains_W_per_m_K": 2.9, "conductivity_by_axis_within_one_100_nm_grain_W_per_m_K": {"a": 3.4, "b": 2.1, "c": 3.1}, "frequency_below_which_heat_is_carried_in_100_nm_grains_cm-1": {"50%": 73, "90%": 143}, "percent_of_heat_by_the_lowest_three_branches_in_100_nm_grains": 84, "lattice_thermal_diffusivity_mm2_per_s": 1.6, "isochoric_heat_capacity_MJ_per_m3_K": 2.43, "heat_carriers": {"median_free_path_nm": 28, "median_speed_km_per_s": 3.3, "median_lifetime_ps": 7.7, "percent_of_heat_capacity_that_carries_half_the_heat": 0.82}, "frequency_below_which_heat_is_carried_cm-1": {"50%": 63, "90%": 124}, "percent_of_heat_by_frequency_cm-1": {"0 to 20": 6, "20 to 40": 17, "40 to 60": 24, "60 to 80": 21, "80 to 100": 15, "100 to 120": 6, "120 to 140": 3, "140 to 160": 2, "160 to 180": 2, "over 180": 4}, "percent_of_heat_by_branch": {"1": 32, "2": 27, "3": 29, "4": 2, "5": 2, "6": 1, "7 to 51": 7}, "modes_that_carry_the_most_heat": [{"branch": 1, "at": "q = (0, 1/9, 0)", "equivalent_wavevectors": 2, "frequency_cm-1": 15, "speed_km_per_s": 2.5, "lifetime_ps": 150, "percent_of_heat": 2.5}, {"branch": 3, "at": "q = (0, 0, 1/7)", "equivalent_wavevectors": 2, "frequency_cm-1": 46, "speed_km_per_s": 6.1, "lifetime_ps": 19, "percent_of_heat": 2.5}, {"branch": 1, "at": "q = (0, 0, 1/7)", "equivalent_wavevectors": 2, "frequency_cm-1": 19, "speed_km_per_s": 2.8, "lifetime_ps": 64, "percent_of_heat": 1.8}, {"branch": 3, "at": "q = (0, 1/9, 0)", "equivalent_wavevectors": 2, "frequency_cm-1": 33, "speed_km_per_s": 5.5, "lifetime_ps": 22, "percent_of_heat": 1.8}, {"branch": 3, "at": "q = (0, 1/9, −1/7)", "equivalent_wavevectors": 2, "frequency_cm-1": 50, "speed_km_per_s": 5.9, "lifetime_ps": 15, "percent_of_heat": 1.5}, {"branch": 3, "at": "q = (0, 1/9, 1/7)", "equivalent_wavevectors": 2, "frequency_cm-1": 51, "speed_km_per_s": 5.3, "lifetime_ps": 19, "percent_of_heat": 1.5}, {"branch": 3, "at": "q = (1/7, 0, 0)", "equivalent_wavevectors": 2, "frequency_cm-1": 41, "speed_km_per_s": 5.5, "lifetime_ps": 13, "percent_of_heat": 1.4}, {"branch": 2, "at": "q = (0, 1/9, 0)", "equivalent_wavevectors": 2, "frequency_cm-1": 19, "speed_km_per_s": 3.1, "lifetime_ps": 52, "percent_of_heat": 1.4}], "heat_capacity_weighted_anharmonic_linewidth_percent_of_frequency": 1.5, "cubic_forces_at_classical_thermal_displacements_percent_of_harmonic": 23, "four_phonon_percent_of_heat_carrying_phonons_scattering": 4, "tunnelling_percent_of_conductivity": 6}, "structure": {"cell": {"a": 6.93, "b": 6.479, "c": 6.722, "alpha": 87.77, "beta": 75.42, "gamma": 73.97}, "sites": [["V", "1a", 0, 0, 0], ["V", "1a", 0.0323, 0.6401, 0.2368], ["V", "1a", 0.1411, 0.8185, 0.6022], ["V", "1a", 0.1812, 0.4468, 0.8467], ["V", "1a", 0.368, 0.7227, 0.9215], ["V", "1a", 0.4922, 1.0349, 0.006], ["V", "1a", 0.5357, 0.6429, 0.2444], ["V", "1a", 0.6436, 0.8129, 0.6068], ["V", "1a", 0.8158, 0.7219, 0.9168], ["S", "1a", 0.2119, 0.9256, 0.2532], ["S", "1a", 0.3024, 0.0659, 0.7354], ["S", "1a", 0.3701, 0.4041, 0.1237], ["S", "1a", 0.4626, 0.537, 0.59], ["S", "1a", 0.7017, 0.931, 0.2573], ["S", "1a", 0.7951, 0.0646, 0.7405], ["S", "1a", 0.8755, 0.3964, 0.1113], ["S", "1a", 0.9711, 0.5392, 0.5873]], "relaxed_in": "r²SCAN", "starting_structure": "a guess, made by putting other elements into another crystal's structure, and relaxing or resizing it with learned potentials"}, "ground_state": {"method": "r²SCAN", "program": "dft", "energy_above_hull_meV_per_atom": 137, "magnetic_order": "antiferromagnetic"}, "notes_on_the_results": {"notes": ["The direction of the lowest principal value lies 4° from the normal to a and c.", "The conductivity would be 4% higher without four-phonon scattering, and unchanged in the relaxation-time approximation.", "Our own correction for the longest sound waves, which phono3py's mesh samples poorly, gives 13% of the conductivity.", "The grains' walls are taken to scatter every phonon. The conductivity in grains includes 0.25 W/(m K) of tunnelling, which was calculated again with the walls' scattering added to the modes' widths. The values by axis within one grain include tunnelling.", "Tunnelling isn't calculated again for the mean values without four-phonon scattering and with one isotope of each element, but is held at 0.25 W/(m K).", "By the fitted force constants, the lowest optical mode at Γ is 124 cm⁻¹, with 78% of its kinetic energy on V (22% on V1 and 13% on V4) and 22% on S; and the lowest mode of the waves that double the cell, at q = (0, 1/2, 0), is 53 cm⁻¹, with 66% of its kinetic energy on V and 34% on S. A mode can be low because its atoms are heavy, so these shares needn't show which atom is held most loosely.", "A separate calculation of its harmonic spectrum, by frozen waves, found no imaginary mode at its own wavevectors.", "The remaining notes are on the crystal's structure and ground state.", "The crystal's relaxation moved far from the starting structure.", "Calculated moments can open a gap as narrow as this crystal's in one that is really a metal, as r²SCAN's do in TaSe₂, though a real gap may also be wider."]}, "run_times": {"this_property": ["Drawing of randomly displaced supercells: 7 s on 4 vCPUs (AMD EPYC).", "r²SCAN single point, 146 runs (spin-polarised): from 1.9 min (102 atoms, 12 k-points) to 12 min (170 atoms, 3×3×3 k-mesh) on 16 vCPUs (AMD EPYC), summing to 12 h.", "phono3py and FourPhonon, phonon Boltzmann transport with three-phonon scattering and randomly sampled four-phonon processes, after a fit of force constants to given forces (17 atoms, 441 three-phonon q-points): 29 min on 32 vCPUs (AMD EPYC).", "Together these used 208 vCPU-hours."]}}